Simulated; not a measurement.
{"step": "Ta(NH)F5* → Ta(HF)NF4*", "face": "ε-TaN(10-11)", "about": "Part of a network of reactions for the thermal atomic layer deposition of TaN on itself. The slab was cut from the crystal at rev-vdW-DF2's lattice (a = 5.210, c = 2.913 Å), and is 9.2 Å thick, with its lowest 58% of atoms held and N outermost. In rev-vdW-DF2 it had the lowest surface energy of 12 endings with the film's own formula, of 4 low-index faces that aren't polar, each in its smallest cell. In rev-vdW-DF2's tests of this slab with Cl, CO and an adatom, a finer k-mesh than the energies' moved an energy of adsorption by up to 0.02 eV (0.7%), a wider cell (where the site was the same) by 0.006 eV (0.3%), and more held layers by 0.03 eV (1.1%), where the percentages are of those energies' mean size. Vibrations are taken on a rigid slab, so by the reduced mass the stretch of a bond to one of its N, other than H's, can be a quarter or more too low. The film is taken to be this form of the crystal, though it may grow in another, or be amorphous.", "method": "Plane-wave PAW DFT in our DFT code. rev-vdW-DF2 made the structures and vibrations, from starts that learned potentials proposed, and r²SCAN+rVV10, optB88-vdW and RPBE are single points on those structures. optB88-vdW is close kin to rev-vdW-DF2, so their agreement shows little, and RPBE has no dispersion, so it binds large fragments too weakly. A star marks what is adsorbed. Each fragment is alone in its cell on a clean face, where a film that grows is crowded and rough. Energies are electronic, with no zero-point energy unless they say so. The slab is Ta48N48, with its lowest 56 atoms held, in a cell of 1.12 nm² by 25 Å, with a dipole correction. Its k-mesh is 2×2 shifted for structures and 3×3 shifted for energies, which are extrapolated from a Gaussian smearing of 0.2 eV. Each energy had a search for lower electronic states. rev-vdW-DF2's also tested for a magnet, and the other methods have spin only where it found one. Wavenumbers are with the slab held still, so by the reduced mass the stretch of a bond to one of its atoms is too low, by up to about half where that atom is much the lighter. Reactants and products are each at their lowest found, and apart, from runs that aren't among those timed here. Atoms count as bonded within 1.22 times the sum of their covalent radii plus 0.1 Å, and hollows of different stacking aren't told apart.", "search": "The learned potential PET-MAD began 18 scans and 40 guesses with the bonds half made, and refined the lowest, which it also tried at 24 other places. Another learned potential climbed from 32 copies of the lowest tops. A second search began from a low pose of Ta(NH)F5* that DFT had relaxed. DFT tried 3 of the lowest paths, and a lower one may exist. Moves between sites and conformers are taken to be faster than the step. One calculator jumped between all these structures, which is the likely cause of any warning on its trajectory's energy.", "known_errors": ["Against 15 barriers of small molecules on Ru, Rh, Ir and NiAl, derived from measurements (three are those of functionals that match molecular beams, one of them RPBE), the mean absolute error was 0.41 eV (46% of the mean size) in rev-vdW-DF2, 0.50 (55%) in r²SCAN+rVV10, 0.35 (39%) in optB88-vdW and 0.16 (18%) in RPBE. On average rev-vdW-DF2 put the 7 from the gas 0.56 eV (77%) too low, the 5 splittings on the surface 0.29 eV (31%) too low and the 3 recombinations 0.28 eV (22%) too high. In rev-vdW-DF2, 29 differences between them of over 0.2 eV (0.87 on average) were 58% off, and 86% had the right sign. So rev-vdW-DF2 missed our pass mark (0.2 eV and 25%, with differences under 50% off and 85% right in sign). RPBE met it. Trends between faces are barely tested. No measured case had a halogen, a precursor or a large ligand, or was on Mo or a silicide.", "In all 26 whole reactions that were checked against tabulated enthalpies (of metal halides, carbonyls and RuO₄), all four methods put the way from the gaseous precursor to the film too far uphill, by a mean 1.6 to 1.9 eV a molecule (47% to 57% of the mean size). Their spread doesn't show this error, and how it's shared among the steps is unknown.", "A random 162 steps were searched again on PET-MAD alone, about three times as hard and from another seed. In rev-vdW-DF2 its top was over 0.1 eV lower (about 14% of a typical barrier) in 24, and that much higher in 11. Only 10 of the lower ones were converged saddles that lead to the products, and those were at most 0.5 eV lower.", "As a test of the program alone, VASP made r²SCAN+rVV10 single points on the same structures for 1099 steps of smaller fragments without spin. Its barriers differed from our DFT code's by a mean 0.004 eV (0.6% of their mean size), and by at most 0.03."], "outcome": "On the lowest proposed path DFT couldn't converge this step's saddle, so the barrier is only an estimate, which may be too high or too low. The top is no stationary point: DFT relaxed it with its reacting coordinates held where PET-MAD's path was highest, and with springs on any other bond within the adsorbate that was about to part. ", "reaction_energy_eV": {"rev-vdW-DF2": 1.81, "r²SCAN+rVV10": 2.15, "optB88-vdW": 1.78, "RPBE": 1.02, "range": "1.13 eV, 67% of their mean size (0.37 eV without RPBE)", "signs": "agree"}, "in_rev-vdW-DF2": {"apart": {"Ta(NH)F5*": "Ta to 4 Ta; F to 2 Ta; F to 1 Ta (×2); N to 2 Ta", "Ta(HF)NF4*": "Ta to 1 Ta; F to 1 Ta; N to 2 Ta"}, "at_the_top": {"bonds_to_the_slab_Å": {"Ta1–N(s)": [2.23], "Ta1–Ta(s)": [2.92, 3.27], "F4–Ta(s)": [2.31], "F5–Ta(s)": [2.15], "N7–Ta(s)": [2.08, 2.11]}, "own_bonds_Å": {"Ta1–F2": 1.88, "Ta1–F3": 1.91, "Ta1–F4": 2.0, "Ta1–F5": 2.07, "Ta1–F6": 2.3, "Ta1–N7": 2.06, "F6–H8": 1.03}, "bader_charge_e": -1.36, "bader_charges_e": {"Ta1": 2.91, "F2": -0.62, "F3": -0.65, "F4": -0.72, "F5": -0.7, "F6": -0.71, "N7": -1.53, "H8": 0.66}, "work_function_eV": {"clean": 4.28, "with_it": 5.25}, "d_band_centre_of_the_bonded_atoms_when_clean_eV": 0.94, "largest_move_of_a_slab_atom_Å": 0.14, "wavenumbers_cm-1": "181i 58 60 77 91 135 149 175 205 230 249 261 281 340 349 444 472 537 582 648 659 803 858 2240", "structure_Å": "Ta1 0.00 0.00 1.93; F2 -0.75 -0.35 3.62; F3 0.57 1.69 2.60; F4 1.91 -0.25 1.41; F5 -1.91 0.71 1.57; F6 0.60 -2.17 2.43; N7 -0.71 -1.37 0.57; H8 0.02 -2.24 1.57; Ta(s) 1.68 0.08 -0.87; Ta(s) -1.62 0.16 -0.49; N(s) 0.15 1.12 0.01; Ta(s) -0.27 -2.48 -1.17"}}, "run_times": ["a search for a fragment's poses with the learned potential PET-MAD (104 atoms): 806 s on 16 vCPUs (Intel Xeon).", "a search for a step's saddles with the learned potential PET-MAD, 2 runs (104 atoms): 2,327 to 4,432 s each on 16 vCPUs (AMD EPYC, Intel Xeon).", "rev-vdW-DF2 search for a saddle and its ends in our DFT code, with the learned potential PET-MAD choosing the steps, 3 runs (104 atoms): 3,046 to 5,067 s each on 16 vCPUs (AMD EPYC, Intel Xeon).", "rev-vdW-DF2 relaxation of a slab in our DFT code (96 atoms): 72 s on 16 vCPUs (AMD EPYC).", "rev-vdW-DF2 single point on a slab in our DFT code, with a search for lower electronic states, 3 runs (96 to 104 atoms): 51 to 1,028 s each on 16 vCPUs (Intel Xeon).", "r²SCAN+rVV10 single point on a slab in our DFT code, with a search for lower electronic states, 2 runs (96 to 104 atoms): 275 to 514 s each on 16 vCPUs (Intel Xeon).", "optB88-vdW single point on a slab in our DFT code, with a search for lower electronic states, 2 runs (96 to 104 atoms): 78 to 90 s each on 16 vCPUs (AMD EPYC).", "RPBE single point on a slab in our DFT code, with a search for lower electronic states, 2 runs (96 to 104 atoms): 110 to 153 s each on 16 vCPUs (AMD EPYC, Intel Xeon).", "searches for saddles and their ends with a learned potential, and not DFT (104 atoms): 36 s on one shared H100.", "rev-vdW-DF2 relaxation of a held top in our DFT code, with the learned potential PET-MAD choosing the steps (104 atoms): 123 s on 16 vCPUs (Intel Xeon).", "rev-vdW-DF2 force constants of an adsorbate by finite differences in our DFT code, 2 runs (104 atoms): 551 to 781 s each on 16 vCPUs (AMD EPYC)."]}